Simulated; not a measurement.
{"formula": "CaMg(CO3)2", "space_group": "R-3", "property": "the elastic constants, and the bulk, shear and Young's moduli, in a hybrid", "method": {"name": "small strains in a hybrid, starting from the crystal as relaxed in PBE0", "program": "dft", "run_in": "PBE0", "as_run": ["The DFT code strained the relaxed crystal in PBE0. Its stresses are corrected for a coarse k-mesh by runs of r²SCAN."], "by_quantity": ["bulk modulus: PBE0, Hill's mean"], "in_general": "The crystal is strained slightly along each independent direction, in the hybrid that relaxed it and its own magnetic order. Each cell's atoms are relaxed on a coarse k-mesh, and r²SCAN's change of stress on a fine one corrects for that, except in a magnetic or correlated insulator, or where a strain nearly closes r²SCAN's gap. The moduli are Hill's means at 0 K. The DFT code relaxes the crystal and each strained cell's atoms, and gives the stresses. Our own scripts combine them and fit the constants."}, "notes": ["The DFT code strained the relaxed crystal in PBE0. Its stresses are corrected for a coarse k-mesh by runs of r²SCAN."], "structure": {"cell": {"a": 4.808, "c": 16.078}, "sites": [["Ca", "3a", 0, 0, 0], ["Mg", "3b", 0, 0, 0.5], ["C", "6c", 0, 0, 0.2426], ["O", "18f", 0.034, 0.2813, 0.2437]], "relaxed_in": "PBE0", "starting_structure": "a measured one from the Crystallography Open Database"}, "values": {"bulk_modulus_in_GPa": 95, "shear_modulus_in_GPa": 47, "Young's_modulus_in_GPa": 121}, "notes_on_the_results": {"notes": ["Elastic constants in GPa (atoms relaxed under strains of about 1%, x along a and y in the plane of a and b): C₁₁ = 205, C₁₂ = 68.6, C₁₃ = 57.9, C₃₃ = 114, C₄₄ = 40.7, C₁₄ = 18.5, C₁₅ = −12.4.", "A polycrystal, by Hill's mean: bulk modulus 94.9 GPa, shear modulus 47.2 GPa, Young's modulus 121 GPa, Poisson's ratio 0.29.", "Held at the hybrid's lattice and not its own, and with its atoms relaxed, r²SCAN gives a bulk modulus of 95.9 GPa and a shear modulus of 46.9 GPa."]}, "run_times": {"this_calculation": ["r²SCAN relaxation in a fixed cell for the elastic constants, 5 runs (10 atoms, 196 k-points, 5 steps): 14 to 18 s each on 16 vCPUs (AMD EPYC), summing to 79 s.", "PBE0 relaxation in a fixed cell for the elastic constants, 4 runs (10 atoms, 32 k-points): from 50 s (4 steps) to 67 s (5 steps) on 16 vCPUs, summing to 4.1 min.", "r²SCAN single point for the elastic constants, 8 runs (10 atoms): from 2 s (32 k-points) to 7 s (196 k-points) on 4 vCPUs (AMD EPYC), summing to 33 s.", "Together these used 89 vCPU-minutes."]}}